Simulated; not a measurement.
{"formula": "BaNi2Si", "space_group": "Pmmn", "property": "surface energy and work function", "of": {"face": "(0 0 1)", "termination": "Ba, with Ni2Si at 1.73 Å beneath it as cut"}, "method": {"name": "r²SCAN on a slab", "program": "dft", "known_error": "In our r²SCAN tests, work functions were 0.2 eV too low on average and up to 0.7 (37 faces of 16 crystals), and five elements' mean surface energies within 21% of measurement; compounds' are untested."}, "notes": ["Those differ slightly, which adds to the error of any difference between the runs, and can by itself fail a check.", "The slab has no spin, so any moment that Ni would take up at the face is left out.", "The surface stress is rough: in our test on one face of a metal, it went from 0.8 to 1.9 N/m with the mesh and the thickness.", "The cut breaks 15.2 Ba–Ni (3.39 Å) and 15.2 Ba–Si (3.77 Å) bonds per nm², for the two new faces together.", "The slab is bare and stoichiometric. A learned potential (PET-OMat) chose its cut and starting positions, from which r²SCAN relaxed it. A reconstruction may have been missed, and no other thickness was tried."], "structure": {"origin_choice": 2, "cell": {"a": 4.028, "b": 6.523, "c": 6.021}, "sites": [["Ba", "2a", 0.25, 0.25, 0.1199], ["Ni", "4e", 0.25, 0.0653, 0.5939], ["Si", "2b", 0.25, 0.75, 0.4097]], "relaxed_in": "r²SCAN", "starting_structure": "a calculated one from the Open Quantum Materials Database", "slab": {"atoms": 24, "thickness_A": 18.1, "surface_cell": {"a": 4.03, "b": 6.52, "gamma": 90.0}}}, "values": {"surface_energy_J_per_m2": 0.54, "work_function_eV": 1.57, "tensile_surface_stress_averaged_over_directions_N_per_m": 1.1, "outer_atoms_move_out_from_slab_middle_A": {"Ba": -0.11}}, "ground_state": {"method": "r²SCAN", "program": "dft", "energy_above_hull_meV_per_atom": 0, "magnetic_order": "none"}, "run_times": {"this_property": ["The learned potential PET-OMat, first guess at the structure, which DFT may not use (8 atoms): 9 s on 4 vCPUs (AMD EPYC).", "The learned potential PET-OMat, screening and relaxations of candidate slabs, 3 runs (at most 112 atoms): from 37 s (1 face) to 2.4 min (13 faces) on 16 vCPUs (AMD EPYC), summing to 3.7 min.", "r²SCAN relaxation in a fixed cell, 3 runs (cell with vacuum): from 20 s (16 atoms, 54 k-points, 5 steps) to 30 s (24 atoms, 54 k-points, 4 steps) on 16 vCPUs (AMD EPYC), summing to 78 s.", "r²SCAN single point (24 atoms, 126 k-points, cell with vacuum): 63 s on 16 vCPUs (AMD EPYC).", "r²SCAN single point, 5 runs: from 12 s (8 atoms, 1,386 k-points) to 36 s (24 atoms, 98 k-points, cell with vacuum) on 16 vCPUs (AMD EPYC), summing to 1.7 min.", "Together these used 2.1 vCPU-hours.", "These runs were for 3 cuts of its faces together."]}}